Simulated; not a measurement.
{"fragment": "Hf(HBr)NBr", "formula": "HfHNBr2", "face": "HfN(100)", "about": "Part of a network of reactions for the thermal atomic layer deposition of HfN on itself. The slab was cut from the crystal at rev-vdW-DF2's lattice (a = 4.529 Å), and is 6.9 Å thick, with its lowest 50% of atoms held and Hf and N outermost. In rev-vdW-DF2 it had the lowest surface energy of 6 endings with the film's own formula, of 6 low-index faces that aren't polar, each in its smallest cell. In rev-vdW-DF2's tests of this slab with Cl, CO and an adatom, a finer k-mesh than the energies' moved an energy of adsorption by up to 0.02 eV (1.1%), a wider cell (where the site was the same) by 0.01 eV (0.6%), and more held layers by 0.07 eV (3.0%), where the percentages are of those energies' mean size. Its low work function can bring the program's warning of density in the vacuum, but 7.5 Å more vacuum moved the energies of NH₃, NH₂ and Br by at most 0.001 eV (0.1% of their binding). Vibrations are taken on a rigid slab, so by the reduced mass the stretch of a bond to one of its N, other than H's, can be a quarter or more too low.", "method": "Plane-wave PAW DFT. rev-vdW-DF2 made the structures and vibrations, from starts that learned potentials proposed, and r²SCAN+rVV10, optB88-vdW and RPBE are single points on those structures. optB88-vdW is close kin to rev-vdW-DF2, so their agreement shows little, and RPBE has no dispersion, so it binds large fragments too weakly. A star marks what is adsorbed. Each fragment is alone in its cell on a clean face, where a film that grows is crowded and rough. Energies are electronic, with no zero-point energy unless they say so. The slab is Hf40N40, with its lowest 40 atoms held, in a cell of 1.03 nm² by 25 Å, with a dipole correction. Its k-mesh is 2×2 shifted for structures and 3×3 for energies, which are extrapolated from a Gaussian smearing of 0.2 eV. Each energy had a search for lower electronic states. rev-vdW-DF2's also tested for a magnet, and the other methods have spin only where it found one. Free molecules and solids were relaxed in rev-vdW-DF2 too, in cells and meshes of their own, and each method has one cutoff for them and the slab. Atoms count as bonded within 1.22 times the sum of their covalent radii plus 0.1 Å, and hollows of different stacking aren't told apart. Wavenumbers are with the slab held still, so by the reduced mass the stretch of a bond to one of its atoms is too low, by up to about half where that atom is much the lighter.", "search": "The learned potential PET-MAD relaxed 112 starts, which were made by docking it at random sites. It then tried 64 changes to the lowest. Another learned potential relaxed 144 more starts. DFT relaxed 3 of the proposed structures.", "known_errors": ["Against 9 binding energies of H, O and small molecules on Ru, Rh and Ir, derived from measurements, the mean absolute error was 0.33 eV (29% of the mean size) in rev-vdW-DF2, 0.49 (43%) in r²SCAN+rVV10, 0.33 (29%) in optB88-vdW and 0.29 (25%) in RPBE. In rev-vdW-DF2, all of them were too strong. RPBE's error is mostly that of NH₃ and two alkanes, which it binds too weakly or not at all. In rev-vdW-DF2, 7 differences between them of over 0.2 eV (0.61 on average) were 25% off, and 100% had the right sign. So rev-vdW-DF2 missed our pass mark (0.2 eV and 25%, with differences under 50% off and 85% right in sign). Trends between faces are barely tested. No measured case had a halogen, a precursor or a large ligand, or was on Mo or a compound.", "In all 26 whole reactions that were checked against tabulated enthalpies (of metal halides, carbonyls and RuO₄), all four methods put the way from the gaseous precursor to the film too far uphill, by a mean 1.6 to 1.9 eV a molecule (47% to 57% of the mean size). Their spread doesn't show this error, and how it's shared among the steps is unknown.", "A random 75 early fragments were searched again, about three times as hard and from another seed. In rev-vdW-DF2 that found a state over 0.1 eV lower (3% of a mean formation energy) in 6 of them, by at most 0.8 eV. The larger ones among them had had about 50 to 65 starts on PET-MAD, where later ones have 112."], "first_starts_that_became_something_else_on_PET-MAD": {"HfNBr2* + H*": 68, "Hf(NH)Br2*": 17, "HfHNBr2*": 6, "HfNBr* + HBr*": 1, "others": 1}, "formation_energy_eV": {"reaction": "Hf(solid) + 2 HBr(g) + NH3(g) → Hf(HBr)NBr* + 2 H2(g)", "rev-vdW-DF2": -3.02, "r²SCAN+rVV10": -3.44, "optB88-vdW": -3.42, "RPBE": -1.95, "range": "1.49 eV, 50% of their mean size (0.42 eV without RPBE)", "signs": "agree"}, "in_rev-vdW-DF2": {"bonded": "Hf to 4 Hf and 1 N; Br to 1 Hf; N to 1 Hf", "bonds_to_the_slab_Å": {"Hf1–N(s)": [2.17], "Hf1–Hf(s)": [3.0, 3.18, 3.34, 3.42], "Br4–Hf(s)": [2.83], "N5–Hf(s)": [2.0]}, "own_bonds_Å": {"Hf1–Br2": 2.65, "Br2–H3": 1.67, "Hf1–Br4": 2.67, "Hf1–N5": 1.87}, "bader_charge_e": -0.81, "bader_charges_e": {"Hf1": 1.71, "Br2": -0.4, "H3": -0.06, "Br4": -0.68, "N5": -1.38}, "work_function_eV": {"clean": 2.87, "with_it": 3.87}, "d_band_centre_of_the_bonded_atoms_when_clean_eV": 1.44, "largest_move_of_a_slab_atom_Å": 0.32, "wavenumbers_cm-1": "25 33 46 59 95 109 129 166 182 225 299 438 594 762 1100", "poses_and_their_eV_above_it_on_the_structures_mesh": [["Hf to 4 Hf and 1 N; Br to 1 Hf; N to 1 Hf", 0.0], ["Hf to 4 Hf and 1 N; Br to 1 Hf; N to 1 Hf", 0.08]], "structure_Å": "Hf1 0.00 0.00 2.22; Br2 -1.76 1.62 3.37; H3 -1.85 1.57 5.04; Br4 2.51 -0.73 2.75; N5 -0.83 -1.67 2.14; Hf(s) -1.90 1.18 -0.04; Hf(s) -0.89 -1.99 0.17; Hf(s) 2.27 -0.92 -0.06; Hf(s) 1.20 2.20 -0.11; N(s) 0.18 0.09 0.06"}, "run_times": ["a search for a fragment's poses with the learned potential PET-MAD (85 atoms): 392 s on 16 vCPUs (AMD EPYC).", "relaxations with a learned potential, and not DFT (85 atoms): 30 s on one shared H100.", "rev-vdW-DF2 relaxation of a slab, 4 runs (80 to 85 atoms): 41 to 765 s each on 16 vCPUs (AMD EPYC).", "rev-vdW-DF2 single point on a slab, with a search for lower electronic states, 3 runs (80 to 85 atoms): 50 to 1,784 s each on 16 vCPUs (AMD EPYC, Intel Xeon).", "r²SCAN+rVV10 single point on a slab, with a search for lower electronic states, 2 runs (80 to 85 atoms): 185 to 226 s each on 16 vCPUs (AMD EPYC).", "optB88-vdW single point on a slab, with a search for lower electronic states, 2 runs (80 to 85 atoms): 66 to 68 s each on 16 vCPUs (AMD EPYC).", "RPBE single point on a slab, with a search for lower electronic states, 2 runs (80 to 85 atoms): 60 to 100 s each on 16 vCPUs (AMD EPYC).", "rev-vdW-DF2 force constants of an adsorbate by finite differences in the DFT code (85 atoms): 995 s on 16 vCPUs (Intel Xeon)."]}